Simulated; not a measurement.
{"formula": "NdSe", "space_group": "Fm-3m", "property": "relaxed structure and formation energy", "method": {"name": "r²SCAN+rVV10", "program": "our DFT code", "known_error": "On compounds with a large volume per atom in our tests, it missed measured formation enthalpies by 0.06 eV per atom and volumes by 1.7% on average. Its competing phases and elements may have used one too. Put on one zero, their energies agreed within 0.13 meV per atom in nine of ten, but about one magnetic run in fifty ended in another state."}, "notes": ["A learned potential took the relaxation's first steps, and DFT finished it. No distortion of lower symmetry was looked for, except any that an order of spins or orbitals brings, so the crystal may be unstable against one.", "The hull is built from a list of measured and predicted phases of these elements, in the same method. Most of those were relaxed by a learned potential and then loosely by DFT, which in a few left the potential's cell as it was.", "The states at the Fermi level are averaged over about 0.1 eV.", "The formation energy is relative to double hcp Nd and trigonal Se.", "Our list of phases has no other structure of this formula, so none was compared.", "Nd is calculated as trivalent, with its 4f electrons held in the core, so their moment and levels are left out. Its PAW file is pslibrary's, regenerated with an added f projector that was set by agreement with VASP.", "Holding 4f in the core leaves false steps in formation energy from one lanthanide to the next. The energy above the hull mostly cancels these steps. A frozen 4f shell overstates the lanthanides' contraction."], "values": {"formation_energy_eV_per_atom": -2.138, "energy_above_hull_meV_per_atom": 0, "band_gap_eV": 0.0, "states_at_fermi_level_per_eV_per_atom": 0.48, "unenhanced_sommerfeld_coefficient_mJ_per_K2_per_mol_of_atoms": 1.14, "density_g_per_cm3": 7.06, "volume_Å3_per_atom": 26.27, "magnetic_order_without_4f_moments": "none", "dimensions_of_bonding": 3, "is_polar": false, "nearest_neighbours_Å": {"Nd–Se": 2.97}, "neighbours": {"Nd": "6 Se at 2.97 Å [NdSe₆ octahedron]", "Se": "6 Nd at 2.97 Å"}, "lowest_mixture_of_other_formulas": [{"formula": "Nd7Se8", "space_group": "Fm-3m", "share_of_atoms": 0.577, "formation_energy_eV_per_atom": -2.172, "structure_is_by_analogy": true}, {"formula": "Nd6Se5", "space_group": "C2/m", "share_of_atoms": 0.423, "formation_energy_eV_per_atom": -1.923, "structure_is_from": "Alexandria"}], "energy_above_that_mixture_meV_per_atom": -71}, "measured": ["Measured at an unlisted temperature: a = 5.879 Å (Comptes Rendus Hebdomadaires des Seances de l'Academie des Sciences 248, 2589, 1959; COD 1537356). The relaxed volume is 3.4% larger.", "The measured magnetic order is antiferromagnetic, in an fcc type II pattern, at 4.2 K, by neutron diffraction (Schobinger-Papamantellos et al., Journal of Physics C Solid State Physics, 1974). The calculation holds the 4f electrons of Nd in the core, and so leaves out their moments.", "A real order can be non-collinear, or repeat over a longer distance than any of the few arrangements that are calculated.", "Measured: band gap 0 eV (NaCl type, metallic, no gap).", "Measured: formation enthalpy -86 kcal/mol (298 K).", "Measured: formation enthalpy -409.9 kJ/mol (single crystal, 298.15 K, derived from atomisation enthalpy, Knudsen effusion mass spectrometry).", "Measured: volume 25.40 Å³/atom (diffraction).", "Measured: volume 24.25 Å³/atom (diffraction)."], "structure": {"cell": {"a": 5.945}, "sites": [["Nd", "4a", 0, 0, 0], ["Se", "4b", 0.5, 0.5, 0.5]], "relaxed_in": "r²SCAN+rVV10", "before_relaxation": {"source": "a measured one from the Crystallography Open Database", "space_group": "Fm-3m", "cell": {"a": 5.879}, "sites": [["Nd", "4a", 0, 0, 0], ["Se", "4b", 0.5, 0.5, 0.5]]}}, "notes_on_the_results": {"notes": ["Through its 6 Se, Nd shares edges with 12 Nd, and corners with 6 Nd (Nd–Se–Nd 180°).", "The relaxed crystal is itself among the listed phases, one from the Materials Project, and the Materials Project or the COD lists a sample in its space group.", "No lower state came from starting with parallel spins."]}, "run_times": {"relaxation_and_ground_state": ["Our DFT code, r²SCAN+rVV10 single point, 4 runs (2 atoms): from 4 s (1,024 k-points, light settings) to 6 s (1,024 k-points, spin-polarised, light settings) on 4 vCPUs (AMD EPYC), summing to 20 s.", "Our DFT code, r²SCAN+rVV10 relaxation, 2 runs (2 atoms, 4 steps): 7 s (12×12×12 k-mesh) and 10 s (16×16×16 k-mesh) on 4 vCPUs (AMD EPYC).", "Our DFT code, r²SCAN+rVV10 single point with band energies (2 atoms, 1,024 k-points, bands at 145 k-points): 6 s on 4 vCPUs (AMD EPYC).", "Together these used 2.9 vCPU-minutes."]}}